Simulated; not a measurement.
{"material": "amorphous Dy₀.₉Zr₀.₁O₁.₅₅ on InSb", "family": "amorphous insulators on silicon, germanium and other cubic channels", "design": {"channel": "InSb", "host": "Dy", "guest": "Zr", "share": 0.1, "nitrogen": 0}, "what": "one cell of amorphous Dy₀.₉Zr₀.₁O₁.₅₅", "formula": "Dy34Zr4O59", "method": "Quenched from the melt with the learned potential PET-MAD, which also gave the vibrations, and relaxed with its cell in r²SCAN (our DFT code). The gap with vibrations is from one snapshot, so its difference from the gap at rest is noisy. A gap is at Γ. It passes over one filled level for every 20 anions, and up to as many empty ones that are spread over fewer than ten atoms. The optical permittivity is from r²SCAN in VASP.", "check_against_measurements": {"summary": "This method failed its check, against internal photoemission from one group on 12 channels and photoemission from seven groups on silicon. Between channels, a change in the insulator's conduction edge over the channel's valence edge was 0.68 eV off (root mean square), where 0.5 was allowed and predicting no change gives 0.70. A change of insulator was 0.69 eV off for electrons, against 0.64, and 0.87 for holes, against 0.92. Without silica, both were about twice as far off as predicting no change. Against internal photoemission, the conduction edges of insulators other than silica lay 0.5 eV too low on silicon, on average, and 0.5 eV too high on germanium. Barriers for holes were 0.7 eV too high on average, and Al₂O₃'s and HfO₂'s on silicon 0.9 to 2.3 eV too high. Nine of the alloy channels weren't compared, SiGe among them. The channel's gap, which the barrier for electrons subtracts, is unchecked, as are the density, the permittivity and the bonds.", "properties": {}}, "known_limit": "Where our DFT code holds a lanthanide's 4f shell in the core, it uses pslibrary's PAW files with an added f projector. That projector was set by agreement with VASP, so a repeat in VASP isn't wholly independent.", "caveats": ["The learned potential treated Dy as Y. DFT has Dy with its 4f shell in the core, so the edges leave out any 4f levels.", "By our own rule, a cell is partly crystallised if its cations' strongest Bragg peak is over half a perfect crystal's. Glassy ones have 0.15 to 0.4 of it, and some lie between.", "The hybrid's gaps of these glasses can miss those of real films by about 2 eV either way. Silica's is 9.9 eV against a measured 8.9 (Afanas'ev and Stesmans, 2000)."], "quench_ps": 13.8, "partly_crystallised": false, "density_g_cm3": 8.032, "optical_permittivity_zz": 3.928, "gap_ev": {"r2scan": 4.128, "hse06": 5.127, "dielectric_dependent_pbe0": 5.902, "dielectric_dependent_pbe0_with_vibrations": 5.695}, "cations": {"Dy": {"anions_around": 6.382, "median_bond_angstrom": 2.29}, "Zr": {"anions_around": 5.75, "median_bond_angstrom": 2.099}}, "largest_force_left_ev_angstrom": 0.035, "structure_from_learned_potential": {"lattice_angstrom": [[11.243, 0.0, 0.0], [0.0, 11.243, 0.0], [0.0, 0.0, 11.243]], "sites_fractional": [["Dy", 0.7518, 0.8623, 0.326], ["O", 0.5352, 0.3192, 0.1007], ["Dy", 0.2944, 0.7911, 0.9776], ["O", 0.0253, 0.8274, 0.4858], ["O", 0.5386, 0.1461, 0.9059], ["O", 0.3367, 0.4548, 0.2582], ["Dy", 0.4801, 0.0361, 0.455], ["Dy", 0.5138, 0.702, 0.6494], ["Dy", 0.0221, 0.8355, 0.125], ["Dy", 0.505, 0.0713, 0.1529], ["Dy", 0.4673, 0.4948, 0.0833], ["Dy", 0.7662, 0.2239, 0.5149], ["Dy", 0.662, 0.314, 0.2497], ["O", 0.0528, 0.1167, 0.7214], ["O", 0.9011, 0.3725, 0.557], ["O", 0.9169, 0.6667, 0.1864], ["Zr", 0.9858, 0.4816, 0.6686], ["O", 0.6552, 0.7544, 0.1587], ["Dy", 0.9976, 0.2544, 0.8521], ["O", 0.3388, 0.1773, 0.1264], ["O", 0.1155, 0.3525, 0.702], ["O", 0.5134, 0.9182, 0.6301], ["O", 0.6318, 0.3689, 0.7885], ["O", 0.0958, 0.9679, 0.258], ["Dy", 0.2981, 0.5967, 0.4632], ["O", 0.3595, 0.9395, 0.311], ["Dy", 0.102, 0.9845, 0.8561], ["Zr", 0.7519, 0.6033, 0.1207], ["O", 0.8261, 0.185, 0.9064], ["Dy", 0.0633, 0.3321, 0.4357], ["O", 0.7921, 0.6845, 0.4062], ["O", 0.627, 0.547, 0.6207], ["O", 0.8118, 0.0258, 0.4319], ["O", 0.2792, 0.7689, 0.5689], ["O", 0.8273, 0.6604, 0.9547], ["Dy", 0.4642, 0.7903, 0.2434], ["O", 0.9808, 0.8824, 0.7247], ["O", 0.2938, 0.0161, 0.5442], ["O", 0.6858, 0.1429, 0.1373], ["Zr", 0.3228, 0.2819, 0.293], ["Dy", 0.6252, 0.0604, 0.7472], ["O", 0.4575, 0.8924, 0.0655], ["O", 0.9053, 0.4322, 0.827], ["O", 0.12, 0.5824, 0.7829], ["Dy", 0.815, 0.0397, 0.0324], ["O", 0.7931, 0.0981, 0.6656], ["O", 0.3012, 0.0551, 0.783], ["Dy", 0.8368, 0.8096, 0.8231], ["O", 0.1806, 0.9327, 0.0313], ["O", 0.0453, 0.1391, 0.4759], ["Dy", 0.1992, 0.8934, 0.4038], ["O", 0.1847, 0.697, 0.3218], ["O", 0.0938, 0.5616, 0.5337], ["O", 0.1561, 0.1759, 0.9377], ["O", 0.0456, 0.4753, 0.2996], ["O", 0.4278, 0.7805, 0.8212], ["O", 0.5829, 0.9443, 0.3132], ["Dy", 0.9443, 0.0878, 0.3037], ["O", 0.5724, 0.17, 0.5846], ["O", 0.6381, 0.3641, 0.4467], ["O", 0.9019, 0.6409, 0.7089], ["O", 0.4792, 0.1894, 0.3237], ["Dy", 0.9852, 0.6499, 0.3815], ["O", 0.3593, 0.2918, 0.7264], ["Dy", 0.7242, 0.5432, 0.798], ["Dy", 0.5234, 0.363, 0.6299], ["Dy", 0.2726, 0.4634, 0.7725], ["O", 0.3856, 0.535, 0.6314], ["Dy", 0.1865, 0.5586, 0.1704], ["Dy", 0.9615, 0.3468, 0.166], ["O", 0.9674, 0.1557, 0.1139], ["Dy", 0.1614, 0.1042, 0.1212], ["O", 0.1427, 0.2489, 0.2633], ["Dy", 0.671, 0.2861, 0.9603], ["O", 0.7909, 0.4133, 0.0988], ["Dy", 0.5839, 0.7844, 0.9536], ["O", 0.6269, 0.5167, 0.2335], ["O", 0.077, 0.4391, 0.0436], ["Dy", 0.0915, 0.7389, 0.6576], ["O", 0.2642, 0.3066, 0.4653], ["O", 0.6997, 0.9336, 0.8988], ["O", 0.4816, 0.6735, 0.4263], ["O", 0.6141, 0.5771, 0.9802], ["O", 0.1302, 0.6904, 0.036], ["O", 0.8585, 0.2695, 0.3281], ["Dy", 0.6476, 0.5608, 0.4254], ["O", 0.9471, 0.9074, 0.9609], ["O", 0.3452, 0.4233, 0.9458], ["O", 0.3663, 0.6639, 0.1157], ["Dy", 0.3583, 0.221, 0.9178], ["Dy", 0.9453, 0.01, 0.5868], ["Dy", 0.0044, 0.5766, 0.9378], ["O", 0.203, 0.8323, 0.7942], ["Zr", 0.3393, 0.9082, 0.6947], ["O", 0.8643, 0.9358, 0.1969], ["O", 0.6612, 0.7279, 0.7738], ["Dy", 0.22, 0.1824, 0.6338]]}, "structure_after_r2scan": {"lattice_angstrom": [[11.234, -0.269, -0.157], [-0.269, 11.17, -0.121], [-0.157, -0.121, 11.269]], "sites_fractional": [["Dy", 0.754, 0.8578, 0.3237], ["O", 0.5281, 0.3166, 0.1116], ["Dy", 0.2935, 0.7961, 0.9773], ["O", 0.0297, 0.8292, 0.486], ["O", 0.5304, 0.1463, 0.9133], ["O", 0.3376, 0.4584, 0.256], ["Dy", 0.4875, 0.0313, 0.4574], ["Dy", 0.5134, 0.702, 0.654], ["Dy", 0.018, 0.8402, 0.1192], ["Dy", 0.4925, 0.0778, 0.1531], ["Dy", 0.4638, 0.4927, 0.0874], ["Dy", 0.7705, 0.2206, 0.5101], ["Dy", 0.6656, 0.3181, 0.254], ["O", 0.0656, 0.103, 0.7051], ["O", 0.9017, 0.3674, 0.5573], ["O", 0.9118, 0.6762, 0.1967], ["Zr", 0.9884, 0.4786, 0.671], ["O", 0.6537, 0.7519, 0.1568], ["Dy", 0.9617, 0.2275, 0.8101], ["O", 0.3286, 0.1815, 0.1223], ["O", 0.1144, 0.3476, 0.6845], ["O", 0.5175, 0.9174, 0.6355], ["O", 0.6347, 0.3552, 0.7864], ["O", 0.0973, 0.9726, 0.2529], ["Dy", 0.296, 0.5967, 0.4666], ["O", 0.3642, 0.9353, 0.3086], ["Dy", 0.1061, 0.9844, 0.8504], ["Zr", 0.7513, 0.6022, 0.1212], ["O", 0.7933, 0.1761, 0.9009], ["Dy", 0.0653, 0.3388, 0.4387], ["O", 0.7927, 0.6863, 0.4153], ["O", 0.6239, 0.5409, 0.6245], ["O", 0.815, 0.0274, 0.4326], ["O", 0.2798, 0.7693, 0.5713], ["O", 0.837, 0.66, 0.96], ["Dy", 0.466, 0.7901, 0.2446], ["O", 0.9762, 0.8773, 0.7219], ["O", 0.304, 0.0155, 0.5415], ["O", 0.6792, 0.1465, 0.1416], ["Zr", 0.32, 0.2847, 0.2925], ["Dy", 0.6482, 0.0847, 0.7653], ["O", 0.4604, 0.8926, 0.0673], ["O", 0.9065, 0.4186, 0.8235], ["O", 0.1253, 0.5786, 0.7845], ["Dy", 0.8034, 0.0408, 0.0396], ["O", 0.8249, 0.1235, 0.673], ["O", 0.299, 0.0569, 0.7819], ["Dy", 0.8374, 0.8074, 0.8284], ["O", 0.1852, 0.9401, 0.0279], ["O", 0.0565, 0.1382, 0.4736], ["Dy", 0.2016, 0.8962, 0.3986], ["O", 0.1868, 0.7021, 0.3271], ["O", 0.0895, 0.5628, 0.535], ["O", 0.1307, 0.1781, 0.9257], ["O", 0.0496, 0.4793, 0.3026], ["O", 0.4278, 0.779, 0.8224], ["O", 0.5887, 0.9409, 0.3193], ["Dy", 0.9501, 0.0916, 0.3033], ["O", 0.5877, 0.1668, 0.5886], ["O", 0.6423, 0.3632, 0.4464], ["O", 0.904, 0.6338, 0.7193], ["O", 0.4693, 0.1866, 0.3287], ["Dy", 0.9848, 0.6523, 0.382], ["O", 0.3615, 0.29, 0.7213], ["Dy", 0.7261, 0.5362, 0.7979], ["Dy", 0.5257, 0.3561, 0.6259], ["Dy", 0.2743, 0.4582, 0.7684], ["O", 0.3831, 0.5386, 0.6334], ["Dy", 0.1894, 0.5677, 0.1744], ["Dy", 0.9624, 0.3496, 0.166], ["O", 0.9543, 0.1591, 0.1151], ["Dy", 0.1468, 0.1139, 0.1087], ["O", 0.1367, 0.2506, 0.2631], ["Dy", 0.6608, 0.2941, 0.9708], ["O", 0.7897, 0.4141, 0.1051], ["Dy", 0.5813, 0.7817, 0.9547], ["O", 0.6298, 0.5178, 0.2371], ["O", 0.0799, 0.4483, 0.0529], ["Dy", 0.0918, 0.7379, 0.6585], ["O", 0.2681, 0.3198, 0.4633], ["O", 0.6977, 0.9317, 0.8945], ["O", 0.482, 0.6733, 0.4302], ["O", 0.6181, 0.5636, 0.9809], ["O", 0.1274, 0.697, 0.0399], ["O", 0.8663, 0.2716, 0.3309], ["Dy", 0.6437, 0.5626, 0.4305], ["O", 0.9457, 0.9227, 0.9606], ["O", 0.3518, 0.4168, 0.94], ["O", 0.3663, 0.6627, 0.1094], ["Dy", 0.3509, 0.2161, 0.9106], ["Dy", 0.9506, 0.0023, 0.5782], ["Dy", 0.0082, 0.5709, 0.9356], ["O", 0.2058, 0.8324, 0.7935], ["Zr", 0.3458, 0.9099, 0.6947], ["O", 0.8626, 0.9369, 0.1961], ["O", 0.6604, 0.7179, 0.783], ["Dy", 0.2217, 0.1791, 0.6206]]}, "run_times": ["r²SCAN and HSE06 on the channel's crystal in our DFT code (8 atoms): 59 s on 16 vCPUs (AMD EPYC).", "melt, quench and vibrations of the glass with PET-MAD, 6 runs (97 atoms): 783 to 2,592 s each on 4 vCPUs (AMD EPYC, Intel Xeon).", "r²SCAN relaxation of the glass in our DFT code, 6 runs (97 atoms): 137 to 662 s each on 16 vCPUs (AMD EPYC, Intel Xeon).", "levels of the glass in our DFT code, once with HSE06 and twice with dielectric-dependent PBE0, 6 runs (97 atoms): 318 to 1,573 s each on 16 vCPUs (Intel Xeon).", "melt and quench of the insulator on the channel with PET-MAD, 10 runs (271 atoms): 553 to 1,499 s each on 16 vCPUs (AMD EPYC, Intel Xeon).", "r²SCAN relaxation of the stack in our DFT code, 10 runs (271 atoms): 380 to 994 s each on 16 vCPUs (Intel Xeon)."]}